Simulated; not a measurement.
{"formula": "Nb5Ru6Sb", "space_group": "Immm", "property": "Bader charges", "method": {"name": "r²SCAN, with Bader's analysis of the density", "program": "our DFT code", "known_error": "In our tests on over 100 crystals, our DFT code's and VASP's mean charges of an element differed by 0.01 e in the median, and by about 0.3 e at most, in perchlorates, where our DFT code's match a calculation with all the electrons."}, "notes": ["Sites are numbered by element in the order of the structure's list, and are given only where an element's atoms differ by 0.05 e or more.", "A Bader charge is not an oxidation state: in a salt it's usually smaller, and in an alloy it also counts how the atoms share the space.", "Our own script averages the atoms' charges, and gives any maximum of the density on a bond between two like atoms of a non-metal or metalloid to those atoms.", "Electrons between the atoms, as in an electride, count as an atom's unless the density has a maximum there.", "The values leave out spin–orbit coupling."], "values": {"mean_charges_e": {"Nb": 1.13, "Ru": -0.98, "Sb": 0.22}, "charges_of_unlike_sites_e": {"Nb1": 0.9, "Nb2": 1.26, "Nb3": 1.13}, "mean_basin_volumes_Å3": {"Nb": 13.4, "Ru": 17.8, "Sb": 16.4}}, "structure": {"cell": {"a": 4.321, "b": 6.898, "c": 12.767}, "sites": [["Nb", "2a", 0, 0, 0], ["Nb", "4i", 0, 0, 0.3202], ["Nb", "4j", 0.5, 0, 0.1446], ["Ru", "4h", 0, 0.2232, 0.5], ["Ru", "8l", 0, 0.2662, 0.1698], ["Sb", "2d", 0.5, 0, 0.5]], "relaxed_in": "r²SCAN", "starting_structure": "a calculated one from the Alexandria database"}, "ground_state": {"method": "r²SCAN", "program": "our DFT code", "energy_above_hull_meV_per_atom": 75, "magnetic_order": "none"}, "run_times": {"this_property": ["Our DFT code, r²SCAN single point with Bader charges (12 atoms, 480 k-points): 26 s on 16 vCPUs (Intel Xeon)."]}}